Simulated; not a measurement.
{"formula": "Gd2GeO5", "space_group": "C2/c", "property": "phonon spectrum", "method": {"name": "harmonic phonons by finite displacements in r²SCAN", "program": "The DFT code for the forces and phonopy 4.13 for the interpolation, with our own scripts for the force constants and sums", "known_error": "In our tests of r²SCAN on magnetic insulators, mostly with a U, the highest optical frequency at Γ, without any longitudinal shift, was typically 1% from the measured one and at worst 35% (17 crystals), and the entropy, which lacks the spins' part, up to 22% too low (4)."}, "notes": ["The force constants are from frozen waves at 6 distinct wavevectors, on a superlattice that is at least 13 Å across.", "The LO–TO splitting is from Born charges and ε∞ found by perturbation theory with PBEsol, on the crystal as relaxed in PBEsol, so the longitudinal modes and the highest frequency are less sure than the rest.", "The optical frequencies at Γ are without the shift of the longitudinal modes.", "The sums over the modes are given whether or not the crystal survives to each temperature, and leave out anharmonicity, thermal expansion and the spins' part.", "An instability between the calculated wavevectors could be missed, as could a weak one to a uniform strain.", "The Debye temperature is that of a Debye spectrum with the same mean frequency, and can lie far from the usual one, which rests on the sound waves.", "The dispersion's lines are in the reciprocal axes of the conventional cell, and run from Γ up to the wave that doubles the primitive cell. A point with * is interpolated, which is least sure for the lowest branches, and can make a real mode imaginary. At ζ = 0 the longitudinal modes have their shift for that direction. Only the lowest and the highest modes are listed, and … stands for the rest.", "Wavevectors q are in the reciprocal axes of the conventional cell.", "The remaining notes are on the crystal's structure and ground state.", "The gap in r²SCAN is typically 20 to 30% too narrow, by our tests.", "r²SCAN can choose the wrong magnetic order, or give one to a crystal that really has none."], "values": {"has_imaginary_modes": false, "highest_frequency_cm-1": 848, "optical_frequencies_at_gamma_cm-1": [42, 63, 70, 77, 80, 81, 83, 90, 102, 110, 111, 113, 120, 120, 125, 128, 132, 134, 140, 141, 154, 161, 163, 168, 171, 175, 177, 180, 185, 185, 189, 191, 192, 199, 200, 219, 223, 242, 247, 252, 253, 257, 261, 275, 277, 281, 302, 307, 310, 317, 320, 324, 333, 337, 344, 348, 351, 362, 366, 375, 378, 386, 389, 401, 406, 421, 422, 431, 432, 438, 464, 470, 486, 503, 518, 534, 548, 699, 714, 719, 720, 723, 737, 761, 767, 773, 778, 778, 797, 800, 801, 805, 809], "highest_longitudinal_frequency_at_gamma_cm-1": 844, "frequencies_at_zone_boundary_cm-1": {"q = (1, 0, 1/2)": [33, 33, 56, 56, 63, 63, 78, 78, 91, 91, 92, 92, 103, 103, 114, 114, 117, 117, 134, 134, 137, 137, 147, 147, 157, 157, 173, 173, 177, 177, 181, 181, 194, 194, 199, 199, 203, 203, 219, 219, 249, 249, 253, 253, 258, 258, 274, 274, 289, 289, 296, 296, 328, 328, 333, 333, 341, 341, 347, 347, 370, 370, 382, 382, 401, 401, 412, 412, 416, 416, 433, 433, 449, 449, 463, 463, 545, 545, 555, 555, 707, 707, 721, 721, 730, 730, 766, 766, 772, 772, 792, 792, 803, 803, 830, 830], "q = (0, 0, 1/2)": [43, 43, 52, 52, 62, 62, 75, 75, 85, 85, 98, 98, 104, 104, 114, 114, 121, 121, 126, 126, 140, 140, 149, 149, 161, 161, 168, 168, 175, 175, 181, 181, 188, 188, 200, 200, 208, 208, 215, 215, 244, 244, 251, 251, 259, 259, 277, 277, 305, 305, 312, 312, 322, 322, 326, 326, 342, 342, 348, 348, 373, 373, 384, 384, 401, 401, 408, 408, 423, 423, 433, 433, 459, 459, 485, 485, 517, 517, 540, 540, 710, 710, 730, 730, 740, 740, 766, 766, 774, 774, 796, 796, 802, 802, 807, 807], "q = (1, 0, 0)": [44, 45, 47, 55, 69, 70, 77, 78, 81, 86, 93, 102, 104, 106, 107, 109, 119, 121, 130, 134, 140, 141, 146, 148, 159, 162, 169, 171, 173, 174, 177, 188, 188, 192, 197, 197, 198, 206, 214, 237, 243, 248, 252, 253, 259, 260, 263, 275, 282, 291, 313, 316, 320, 328, 328, 338, 339, 340, 347, 353, 364, 370, 374, 381, 401, 404, 413, 415, 415, 422, 438, 438, 446, 450, 456, 462, 542, 543, 553, 554, 701, 720, 725, 725, 731, 746, 750, 761, 764, 773, 796, 796, 799, 803, 807, 848], "q = (1/2, 1/2, 0)": [47, 61, 65, 72, 76, 81, 88, 89, 95, 98, 101, 102, 104, 106, 109, 116, 124, 127, 129, 130, 134, 139, 148, 152, 162, 164, 166, 167, 174, 175, 179, 180, 184, 185, 193, 200, 204, 210, 211, 224, 245, 246, 248, 251, 262, 262, 266, 270, 280, 304, 306, 314, 317, 334, 335, 340, 345, 351, 352, 360, 367, 370, 373, 375, 389, 391, 402, 413, 420, 422, 424, 431, 452, 461, 468, 500, 505, 531, 552, 555, 697, 714, 723, 726, 732, 734, 762, 779, 782, 793, 794, 797, 803, 803, 808, 808], "q = (1/2, 1/2, 1/2)": [59, 65, 71, 72, 74, 78, 83, 89, 93, 93, 96, 102, 105, 106, 109, 119, 121, 129, 129, 135, 136, 144, 147, 150, 154, 160, 169, 169, 173, 175, 180, 180, 181, 189, 189, 200, 204, 208, 218, 221, 242, 248, 249, 252, 255, 264, 268, 271, 296, 297, 305, 316, 316, 329, 337, 341, 347, 348, 348, 360, 361, 368, 371, 378, 397, 403, 404, 409, 412, 420, 428, 431, 448, 463, 472, 500, 507, 535, 546, 548, 703, 709, 722, 727, 731, 744, 763, 774, 776, 790, 791, 799, 801, 805, 808, 811]}, "dispersion_cm-1": {"(ζ, 0, 0)": {"ζ = 0": [0, 0, 0, 43, 63, 70, 78, 80, 81, 83, 90, 102, 110, 111, 113, 119, 120, "…", 800, 801, 805, 809, 842], "ζ = 1/2*": [35, 39, 43, 51, 56, 71, 73, 79, 80, 90, 94, 97, 106, 108, 109, "…", 797, 800, 804, 807, 845], "ζ = 1": [44, 45, 47, 55, 69, 70, 77, 78, 81, 86, 93, 102, 104, 106, 107, "…", 797, 797, 799, 803, 807, 848]}, "(0, ζ, 0)": {"ζ = 0": [0, 0, 0, 42, 63, 70, 77, 80, 81, 84, 90, 102, 110, 111, 113, 119, 120, "…", 797, 800, 801, 805, 809], "ζ = 1/2*": [44, 58, 66, 73, 79, 85, 88, 89, 91, 94, 96, 100, 103, 107, 112, "…", 799, 802, 803, 807, 812], "ζ = 1": [44, 45, 47, 55, 69, 70, 77, 78, 81, 86, 93, 102, 104, 106, 107, "…", 797, 797, 799, 803, 807, 848]}, "(0, 0, ζ)": {"ζ = 0": [0, 0, 0, 43, 63, 70, 78, 80, 81, 83, 90, 102, 110, 111, 113, 119, 120, "…", 800, 801, 802, 805, 809], "ζ = 1/4*": [23, 27, 43, 46, 61, 70, 74, 76, 81, 87, 95, 101, 104, 110, 110, "…", 799, 802, 803, 805, 808], "ζ = 1/2": [43, 43, 52, 52, 62, 62, 75, 75, 85, 85, 98, 98, 104, 104, 114, 114, 121, 121, 126, 126, 140, 140, 149, 149, 161, 161, 167, 167, 175, 175, "…", 766, 766, 774, 774, 796, 796, 803, 803, 807, 807]}}, "density_of_states": {"bin_width_cm-1": 50, "percent_of_modes": [2, 11, 12, 13, 6, 8, 9, 7, 7, 3, 3, 1, 0, 0, 6, 6, 4]}, "mean_frequency_cm-1": 338, "mean_frequency_by_element_cm-1": {"Gd": 135, "Ge": 305, "O": 425}, "debye_temperature_of_the_mean_frequency_K": 648, "widest_gap_cm-1": 118, "branch_groups": [{"branches": 80, "range_cm-1": [0, 579], "kinetic_energy_percent": {"O": 57, "Gd": 30, "Ge": 13}}, {"branches": 16, "range_cm-1": [697, 848], "kinetic_energy_percent": {"O": 88, "Ge": 12}}], "zero_point_energy_meV_per_atom": 62.9, "vibrational_free_energy_meV_per_atom": {"50 K": 63, "100 K": 60, "200 K": 49, "298 K": 30, "600 K": -66, "1000 K": -249}, "vibrational_entropy_J_per_K_mol_atoms": {"50 K": 2.0, "100 K": 6.5, "200 K": 15.3, "298 K": 22.4, "600 K": 37.5, "1000 K": 49.6}, "isochoric_heat_capacity_J_per_K_mol_atoms": {"50 K": 4.0, "100 K": 9.4, "200 K": 16.0, "298 K": 19.5, "600 K": 23.2, "1000 K": 24.3}, "isochoric_specific_heat_at_298_K_J_per_g_K": 0.333, "mean_on_site_force_constant_N_per_m": {"Gd": 222, "Ge": 600, "O": 216}, "rms_displacement_along_one_axis_at_298_K_Å": {"Gd": 0.075, "Ge": 0.07, "O": 0.098}, "rms_displacement_along_one_axis_at_0_K_Å": {"Gd": 0.032, "Ge": 0.035, "O": 0.06}, "rms_displacement_by_axis_at_298_K_Å": {"Gd": {"a": 0.074, "b": 0.08, "c": 0.071}, "Ge": {"a": 0.067, "b": 0.07, "c": 0.077}, "O": {"a": 0.099, "b": 0.1, "c": 0.103}}}, "structure": {"cell": {"a": 15.022, "b": 6.914, "c": 10.613, "beta": 121.88}, "sites": [["Gd", "8f", 0.0351, 0.2434, 0.4636], ["Gd", "8f", 0.1381, 0.1296, 0.8358], ["Ge", "8f", 0.1839, 0.4064, 0.3095], ["O", "8f", 0.0171, 0.0965, 0.8978], ["O", "8f", 0.0848, 0.4987, 0.6388], ["O", "8f", 0.1163, 0.2036, 0.3199], ["O", "8f", 0.198, 0.1513, 0.674], ["O", "8f", 0.203, 0.4299, 0.9473]], "relaxed_in": "r²SCAN", "starting_structure": "a calculated one from the Open Quantum Materials Database"}, "ground_state": {"method": "r²SCAN", "program": "dft", "energy_above_hull_meV_per_atom": 0, "magnetic_order": "antiferromagnetic"}, "notes_on_the_results": {"notes": ["The zone's boundary is listed only where a wave doubles the cell. The softest mode there has 71% of its kinetic energy on Gd, 17% on O and 12% on Ge, and moves the atoms mostly along b. O moves furthest.", "The forces are those of its calculated antiferromagnetic order at 0 K."]}, "run_times": {"this_property": ["r²SCAN single point, 217 runs (spin-polarised): from 35 s (32 atoms, 32 k-points) to 2.7 min (64 atoms, 16 k-points) on 16 vCPUs (AMD EPYC), summing to 5.0 h.", "PBEsol single point (32 atoms, 24 k-points, spin-polarised): 49 s on 4 vCPUs (AMD EPYC).", "PBEsol single point (32 atoms, 100 k-points, spin-polarised): 50 s on 16 vCPUs (AMD EPYC).", "PBEsol relaxation (32 atoms, 24 k-points, spin-polarised, 6 steps): 34 s on 16 vCPUs (AMD EPYC).", "PBEsol single point with band energies, 2 runs (32 atoms, 100 k-points, spin-polarised): 59 s (bands at 16 k-points) and 89 s (bands at 65 k-points) on 16 vCPUs (AMD EPYC).", "PBEsol DFPT permittivity and Born charges with their ground state (32 atoms, 24 k-points, further k-points of its own for the field's response, spin-polarised): 1.9 min on 16 vCPUs (AMD EPYC).", "phonopy, phonon spectrum and thermal properties from given force constants (32 atoms): 18 s on 4 vCPUs (AMD EPYC).", "phonopy, phonon density of states from given force constants (32 atoms): 7 s on 4 vCPUs (AMD EPYC).", "phonopy, phonon dispersion from given force constants (32 atoms): 3 s on 4 vCPUs (AMD EPYC).", "Together these used 81 vCPU-hours."]}}